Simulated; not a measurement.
{"formula": "MgZnSi2P4", "space_group": "I-4", "property": "Seebeck coefficient against doping and temperature", "of": {"carriers": "holes"}, "method": {"name": "Boltzmann equation at a constant relaxation time, on HSE06's bands with spin–orbit coupling, as our own script fitted them to its levels and r²SCAN's", "program": "The DFT code and BoltzTraP2 26.3.1"}, "notes": ["BoltzTraP2 interpolated the bands from 299 k-points that symmetry leaves distinct, and misses further points near the edges by about 1 meV.", "Each mass is that of one parabolic band with as many holes and the same conductivity or Seebeck coefficient.", "The values without an axis are for grains of all orientations side by side.", "While one sign of carrier conducts, the coefficient depends on how the relaxation time changes with energy, and not on its length. The second set of values has scattering in proportion to the density of states, which in doped crystals missed measurements by more, nearly always falling short, and sometimes had the wrong sign.", "Doping only moves the Fermi level in the static crystal's bands, which is crude at 10²¹ per cm³. Phonon drag and polarons are left out, and whether the crystal can be so doped or so heated isn't calculated.", "The remaining notes are on the crystal's structure and ground state.", "The gap in r²SCAN is typically 20 to 30% too narrow, by our tests."], "caution": "Some of these results are doubtful; see the notes after them.", "structure": {"cell": {"a": 5.525, "c": 10.435}, "sites": [["Mg", "2a", 0, 0, 0], ["Zn", "2c", 0, 0.5, 0.25], ["Si", "2b", 0, 0, 0.5], ["Si", "2d", 0, 0.5, 0.75], ["P", "8g", 0.2201, 0.2413, 0.6289]], "relaxed_in": "r²SCAN", "starting_structure": "a calculated one from the Open Quantum Materials Database"}, "values": {"net_doping_per_cm3": [1e+18, 1e+19, 1e+20, 1e+21], "seebeck_coefficient_microvolt_per_K": {"300 K": [468, 289, 162, 70], "600 K": [649, 453, 272, 129], "900 K": [732, 534, 340, 168]}, "seebeck_coefficient_with_scattering_by_density_of_states_microvolt_per_K": {"300 K": [327, 147, 52, 12], "600 K": [485, 291, 128, 35], "900 K": [585, 388, 203, 68]}, "seebeck_coefficient_by_axis_microvolt_per_K": {"a": {"300 K": [482, 300, 162, 70], "600 K": [651, 455, 272, 129], "900 K": [732, 534, 341, 168]}, "c": {"300 K": [447, 272, 161, 71], "600 K": [644, 449, 271, 129], "900 K": [731, 533, 340, 169]}}, "conductivity_over_relaxation_time_1e18_per_ohm_m_s": {"300 K": [0.052, 0.5, 4.6, 38], "600 K": [0.042, 0.42, 4.0, 33], "900 K": [0.034, 0.34, 3.3, 28]}, "conductivity_over_relaxation_time_by_axis_1e18_per_ohm_m_s": {"a": {"300 K": [0.047, 0.47, 4.5, 36], "600 K": [0.04, 0.4, 3.9, 32], "900 K": [0.033, 0.33, 3.2, 27]}, "c": {"300 K": [0.063, 0.58, 4.8, 41], "600 K": [0.046, 0.46, 4.3, 36], "900 K": [0.037, 0.37, 3.6, 31]}}, "fermi_level_below_the_valence_band_top_eV": {"300 K": [-0.06, 0.0, 0.09, 0.24], "600 K": [-0.21, -0.09, 0.04, 0.21], "900 K": [-0.41, -0.23, -0.05, 0.16]}, "conductivity_mass_in_electron_masses": {"300 K": [0.54, 0.56, 0.61, 0.75], "600 K": [0.67, 0.67, 0.7, 0.84], "900 K": [0.83, 0.83, 0.85, 0.99]}, "seebeck_mass_in_electron_masses": {"300 K": [0.82, 0.93, 1.5, 2.4], "600 K": [1.7, 1.7, 1.9, 2.5], "900 K": [2.1, 2.1, 2.2, 2.4]}, "highest_power_factor_over_relaxation_time_1e10_W_per_m_K2_s": {"300 K": 19, "600 K": 55, "900 K": 81}, "doping_at_that_power_factor_per_cm3": {"300 K": 1e+21, "600 K": 1e+21, "900 K": 1e+21}, "seebeck_coefficient_at_that_power_factor_microvolt_per_K": {"300 K": 70, "600 K": 129, "900 K": 168}, "with_a_coefficient_of_at_least_100_microvolt_per_K": {"highest_power_factor_over_relaxation_time_1e10_W_per_m_K2_s": {"300 K": 17}, "doping_at_that_power_factor_per_cm3": {"300 K": 4e+20}, "seebeck_coefficient_at_that_power_factor_microvolt_per_K": {"300 K": 100}}, "gap_of_these_bands_eV": 2.01}, "ground_state": {"method": "r²SCAN", "program": "dft", "energy_above_hull_meV_per_atom": 16, "magnetic_order": "none"}, "notes_on_the_results": {"notes": ["The bands are r²SCAN's, corrected by a fit to HSE06's own levels at 56 k-points. Near the edges the fit misses a point that is left out of it by about 2 meV, on average.", "The bands have a gap of 2.01 eV, against a gap of 1.60 eV in r²SCAN with spin–orbit coupling.", "Within 0.3 eV of their top, the valence bands have maxima at Γ (one valley), at Γ (one valley, 0.15 eV lower) and at Γ (one valley, 0.20 eV lower).", "The highest power factor is sought among the dopings of 10¹⁷ to 10²¹ per cm³ that give the coefficient the carriers' own sign, and leave the Fermi level within 0.5 eV of the gap. At 300, 600 and 900 K it is still rising at one of those limits. At 300 K its coefficient is under 100 μV/K in size, so the carriers' own conduction of heat would leave a poor thermoelectric."], "on_the_method": {"known_error": "In our only tests with gaps over 1 eV in r²SCAN, on three oxides and TiCoSb, whose gaps reach 2.2 eV, it fell short of all 14 measured coefficients, typically by a third."}}, "run_times": {"this_property": ["r²SCAN+SOC single point with band energies, 3 runs (8 atoms, 4×4×4 k-mesh): from 13 s (bands at 39 k-points) to 26 s (bands at 183 k-points) on 16 vCPUs (AMD EPYC), summing to 63 s.", "r²SCAN+SOC single point with band energies, 2 runs (8 atoms, 4×4×4 k-mesh): 12 s (bands at 2 k-points) and 15 s (bands at 8 k-points) on 4 vCPUs (AMD EPYC).", "Gaussian-process model of a hybrid's correction to the bands, 3 runs: 2 to 5 s each on 4 vCPUs (AMD EPYC), summing to 11 s.", "HSE06+SOC single point with band energies, 2 runs (8 atoms, 32 k-points, light settings): 74 s (bands at 20 k-points) and 2.3 min (bands at 28 k-points) on 16 vCPUs (AMD EPYC).", "BoltzTraP2, band interpolation and Boltzmann transport (8 atoms, 16 bands, 299 irreducible k-points): 14 s on 4 vCPUs (AMD EPYC).", "BoltzTraP2, band interpolation and search for valleys (8 atoms, 16 bands, 299 irreducible k-points): 7 s on 4 vCPUs (AMD EPYC).", "Together these used 78 vCPU-minutes."]}}